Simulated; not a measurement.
{"formula": "IrSbSe", "space_group": "Pca2_1", "property": "band gap", "method": {"name": "HSE06, without phonons or spin–orbit coupling, but for the values that name the coupling", "program": "dft", "known_error": "In our tests on nine compounds of Pd, Pt or Ir without moments, none an oxide, fluoride or chloride, HSE06 missed the measured gap by 0.3 eV on average, either way."}, "notes": ["In our tests on eight semiconductors of Ru or Ir, HSE06's gaps were 0.3 eV wider than measured on average, and r²SCAN's were the nearer in six.", "HSE06's band edges were sought on its k-mesh, at points where the ground state's bands lie at or near their edges, and where its own levels pointed to a narrower gap. So a place that symmetry doesn't fix is usually taken from those bands, and is only rough.", "The change that spin–orbit coupling makes to the gap is from HSE06 made self-consistent with it.", "Coordinates of k are in the reciprocal axes of the conventional cell."], "values": {"band_gap_eV": 1.55, "gap_type": "indirect", "valence_top_at": "near k = (0.37, 0.34, 0)", "conduction_bottom_at": "Γ", "least_direct_gap_eV": 1.98, "least_direct_gap_at": "near k = (0, 0.18, 0)", "band_gap_with_spin_orbit_eV": 1.55, "least_direct_gap_with_spin_orbit_eV": 1.94}, "structure": {"cell": {"a": 6.232, "b": 6.229, "c": 6.227}, "sites": [["Ir", "4a", 0.0024, 0.2448, 0], ["Sb", "4a", 0.1227, 0.6282, 0.1224], ["Se", "4a", 0.1212, 0.1269, 0.3791]], "relaxed_in": "r²SCAN", "starting_structure": "a calculated one from the Alexandria database"}, "ground_state": {"method": "r²SCAN", "program": "dft", "energy_above_hull_meV_per_atom": 0, "band_gap_eV": 1.12, "band_gap_with_spin_orbit_eV": 1.11, "magnetic_order": "none"}, "run_times": {"this_property": ["HSE06 single point with band energies, 2 runs (12 atoms): 30 s (3×3×3 k-mesh, bands at 3 k-points) and 48 s (54 k-points, bands at 12 k-points) on 16 vCPUs (AMD EPYC).", "HSE06+SOC single point with band energies (12 atoms, 3×3×3 k-mesh, bands at 3 k-points): 1.9 min on 32 vCPUs (AMD EPYC).", "Together these used 81 vCPU-minutes."]}}